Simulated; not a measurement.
{"formula": "La2CuO4", "space_group": "I4/mmm", "property": "surface energy and band edges", "of": {"face": "(1 0 3)", "terminations": ["O, with O at 0.16 Å and La at 1.19 Å beneath it as cut", "O, with La at 1.04 Å beneath it as cut"]}, "method": {"name": "r²SCAN on a slab", "program": "dft"}, "notes": ["The cut parts a slightly buckled plane of atoms, and a face that ends in the whole plane can have very different values.", "The cut breaks 24.3 La–O (2.63 to 2.74 Å) and 9.1 Cu–O (1.89 to 2.44 Å) bonds per nm², for the two new faces together.", "The slab's two sides differ, so its energy and stress are their means, and any pair of numbers is in the order of the terminations.", "The slab is bare and stoichiometric. A learned potential (PET-OMat) chose its cut.", "The remaining notes are on the crystal's structure and ground state.", "A measured crystal that otherwise matches it is reported with a distortion to a lower symmetry, which the calculated one lacks.", "r²SCAN can choose the wrong magnetic order, or give one to a crystal that really has none."], "caution": "Some of these results are doubtful; see the notes after them.", "structure": {"cell": {"a": 3.784, "c": 13.182}, "sites": [["La", "4e", 0, 0, 0.3613], ["Cu", "2a", 0, 0, 0], ["O", "4c", 0, 0.5, 0], ["O", "4e", 0, 0, 0.1848]], "relaxed_in": "r²SCAN", "starting_structure": "a calculated one from the Materials Project", "slab": {"atoms": 84, "thickness_A": 17.2, "surface_cell": {"a": 7.57, "b": 8.9, "gamma": 77.7}}}, "values": {"mean_surface_energy_J_per_m2": null, "ionisation_energy_eV": null, "electron_affinity_eV": null}, "ground_state": {"method": "r²SCAN", "program": "dft", "energy_above_hull_meV_per_atom": 29, "magnetic_order": "antiferromagnetic"}, "notes_on_the_results": {"notes": ["As cut, the slab has an electric field inside, from a polar cut or from charge that passes between its sides, and it wasn't relaxed. Another termination of this face needn't have one. Such a field tilts a slab's levels, and makes its energy depend on its thickness. So its figures are unreliable, and none is given as a value.", "The remaining notes are on the crystal's structure and ground state.", "The crystal lies 29 meV per atom above another structure of this formula, one from the Materials Project in space group I4/mmm too but with its atoms arranged differently.", "Without a U, the gap in r²SCAN of a compound with moments on an open d shell can be several times too narrow."], "on_the_method": {"known_error": "None applies, since it gives no value."}}, "run_times": {"this_property": ["The learned potential PET-OMat, first guess at the structure, which DFT may not use (14 atoms): 9 s on 4 vCPUs (AMD EPYC).", "The learned potential PET-OMat, screening and relaxations of candidate slabs, 4 runs: from 44 s (at most 96 atoms, 1 face) to 5.6 min (at most 200 atoms, 4 faces) on 16 vCPUs (AMD EPYC), summing to 12 min.", "r²SCAN single point, 17 runs (spin-polarised): from 9 s (14 atoms, 6×6×6 k-mesh) to 24 min (84 atoms, 16 k-points, cell with vacuum) on 16 vCPUs (AMD EPYC), summing to 1.7 h.", "r²SCAN single point, 2 runs (spin-polarised): 45 s (28 atoms, 9 k-points, cell with vacuum) and 50 s (14 atoms, 160 k-points) on 4 vCPUs (AMD EPYC).", "r²SCAN single point (84 atoms, 56 k-points, spin-polarised, cell with vacuum): 47 min on 32 vCPUs (AMD EPYC).", "r²SCAN relaxation in a fixed cell, 9 runs (spin-polarised, cell with vacuum): from 93 s (28 atoms, 25 k-points, 6 steps) to 44 min (42 atoms, 49 k-points, 7 steps) on 16 vCPUs, summing to 2.4 h.", "r²SCAN single point with band energies, 4 runs (spin-polarised, cell with vacuum): from 2.5 min (42 atoms, 36 k-points, bands at 28 k-points) to 30 min (84 atoms, 16 k-points, bands at 20 k-points) on 16 vCPUs (AMD EPYC), summing to 73 min.", "r²SCAN single point with band energies, 2 runs (14 atoms, bands at 1 k-point, spin-polarised): 12 s (36 k-points) and 22 s (162 k-points) on 4 vCPUs (AMD EPYC).", "HSE06 single point with band energies (14 atoms, 36 k-points, bands at 5 k-points, spin-polarised): 3.0 min on 16 vCPUs (AMD EPYC).", "HSE06 single point, 3 runs (spin-polarised, cell with vacuum): from 33 min (28 atoms, 9 k-points) to 82 min (42 atoms, 9 k-points) on 16 vCPUs (AMD EPYC), summing to 3.2 h.", "r²SCAN single point, with its SCF unconverged (84 atoms, 56 k-points, spin-polarised, cell with vacuum): 87 min on 32 vCPUs (AMD EPYC).", "r²SCAN single point, out of memory (84 atoms, 56 k-points, spin-polarised, cell with vacuum): 2 s on 32 vCPUs (AMD EPYC).", "HSE06 single point, unfinished (56 atoms, 6 k-points, spin-polarised, cell with vacuum): 5.0 h on 16 vCPUs (AMD EPYC).", "Together these used 292 vCPU-hours.", "These runs were for 5 cuts of its faces together."]}}